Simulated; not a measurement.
{"formula": "Ca5Rh2", "space_group": "C2/c", "property": "surface energy and work function", "of": {"face": "(1 0 0)", "termination": "Ca, with Rh at 1.67 Å beneath it as cut"}, "method": {"name": "r²SCAN on a slab", "program": "dft", "known_error": "In our r²SCAN tests, work functions were 0.2 eV too low on average and up to 0.7 (37 faces of 16 crystals), and five elements' mean surface energies within 21% of measurement; compounds' are untested."}, "notes": ["The surface stress is rough: in our test on one face of a metal, it went from 0.8 to 1.9 N/m with the mesh and the thickness.", "The cut breaks 20.3 Ca–Ca (3.51 to 3.70 Å) and 8.1 Ca–Rh (3.08 Å) bonds per nm², for the two new faces together.", "The slab is bare and stoichiometric. A learned potential (PET-OMat) chose its cut and starting positions, from which r²SCAN relaxed it. A reconstruction may have been missed, and no other thickness was tried."], "structure": {"cell": {"a": 16.099, "b": 6.487, "c": 7.585, "beta": 97.4}, "sites": [["Ca", "4e", 0, 0.0732, 0.25], ["Ca", "8f", 0.0892, 0.3898, 0.9163], ["Ca", "8f", 0.216, 0.082, 0.3238], ["Rh", "8f", 0.1112, 0.2127, 0.5835]], "relaxed_in": "r²SCAN", "starting_structure": "a calculated one from the Alexandria database", "slab": {"atoms": 28, "thickness_A": 16.0, "surface_cell": {"a": 6.49, "b": 7.59, "gamma": 90.0}}}, "values": {"surface_energy_J_per_m2": 0.64, "work_function_eV": 2.68, "tensile_surface_stress_averaged_over_directions_N_per_m": 1.1, "outer_atoms_move_out_from_slab_middle_A": {"Ca": -0.06}}, "ground_state": {"method": "r²SCAN", "program": "dft", "energy_above_hull_meV_per_atom": 0, "magnetic_order": "none"}, "run_times": {"this_property": ["The learned potential PET-OMat, first guess at the structure, which DFT may not use (14 atoms): 7 s on 4 vCPUs (Intel Xeon).", "The learned potential PET-OMat, screening and relaxations of candidate slabs, 3 runs (at most 112 atoms): from 75 s (1 face) to 5.8 min (15 faces) on 16 vCPUs (AMD EPYC), summing to 8.7 min.", "r²SCAN relaxation in a fixed cell, 4 runs (cell with vacuum): from 25 s (28 atoms, 30 k-points, 4 steps) to 7.5 min (56 atoms, 15 k-points, 5 steps) on 16 vCPUs, summing to 16 min.", "r²SCAN single point, 5 runs: from 32 s (14 atoms, 648 k-points) to 6.1 min (56 atoms, 35 k-points, cell with vacuum) on 16 vCPUs, summing to 11 min.", "r²SCAN single point, 2 runs: 5 s (28 atoms, 315 k-points) and 8 s (56 atoms, 35 k-points, cell with vacuum) on one H100 GPU.", "Together these used 9.5 vCPU-hours and 14 s of an H100.", "These runs were for 4 cuts of its faces together."]}}